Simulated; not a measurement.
{"formula": "Ag2TeS", "space_group": "P2_1", "property": "relaxed structure and formation energy", "method": {"name": "r²SCAN", "program": "dft", "known_error": "On compounds other than oxides and halides in our tests, it missed measured formation enthalpies by 0.06 eV per atom and volumes by 1.6% on average. Its competing phases and elements may have used any of our builds. Put on one zero, their energies agreed within 0.13 meV per atom in nine of ten, but about one magnetic run in fifty ended in another state."}, "notes": ["DFT took every step of the relaxation. No distortion of lower symmetry was looked for, except any that an order of spins or orbitals brings, so the crystal may be unstable against one.", "The values with spin–orbit coupling rest on a further run, with no atom moved. All the others leave it out.", "The hull is built from a list of measured and predicted phases of these elements, in the same method. Most of those were relaxed by a learned potential and then loosely by DFT, which in a few left the potential's cell as it was.", "In our tests the cohesive energies of 22 transition metals missed by 0.4 eV per atom on average, and a compound carries its elements' errors in proportion.", "A label such as Ag1 counts that element's sites, in the structure's order.", "The formation energy is relative to fcc Ag, trigonal Te and orthorhombic S₈.", "r²SCAN puts Cu's and Ag's filled d levels too high, so such a compound's gap is typically 0.6 to 1.1 eV too narrow, and can close."], "caution": "Some of these results are doubtful; see the notes after them.", "structure": {"cell": {"a": 4.499, "b": 9.388, "c": 4.676, "beta": 96.56}, "sites": [["Ag", "2a", 0.0813, 0, 0.0902], ["Ag", "2a", 0.1805, 0.7706, 0.6747], ["Te", "2a", 0.5065, 0.6591, 0.1364], ["S", "2a", 0.2479, 0.3706, 0.6246]], "relaxed_in": "r²SCAN", "before_relaxation": {"source": "a calculated one from the Alexandria database", "space_group": "P2_1", "cell": {"a": 4.517, "b": 9.418, "c": 4.73, "beta": 96.5}, "sites": [["Ag", "2a", 0.0857, 0, 0.089], ["Ag", "2a", 0.1748, 0.7718, 0.6575], ["Te", "2a", 0.4931, 0.6611, 0.1238], ["S", "2a", 0.2574, 0.3732, 0.6353]]}}, "values": {"formation_energy_eV_per_atom": -0.028, "energy_above_hull_meV_per_atom": 69, "cohesive_energy_eV_per_atom": 2.77, "band_gap_eV": 0.68, "gap_is_direct": false, "least_direct_gap_eV": 1.12, "density_g_per_cm3": 6.35, "volume_Å3_per_atom": 24.53, "magnetic_order": "none", "formation_energy_with_spin_orbit_eV_per_atom": -0.023, "band_gap_with_spin_orbit_eV": 0.6, "least_direct_gap_with_spin_orbit_eV": 1.03, "dimensions_of_bonding": 3, "is_polar": true, "nearest_neighbours_Å": {"Ag–S": 2.43, "Te–S": 2.48}, "neighbours": {"Ag1": "2 S at 2.43 and 3.38 Å, 2 Te at 2.69 and 3.12 Å and 2 Ag at 2.97 and 3.06 Å [AgS₂Te₂, all to one side, with angles of 74 to 172°; 1 more S at 3.70 Å]", "Ag2": "2 S at 2.44 and 3.21 Å, 2 Te at 2.68 and 3.23 Å and 2 Ag at 2.97 and 3.06 Å [AgS₂Te₂, with angles of 45 to 160°; 1 more S at 3.78 Å]", "Te": "1 S at 2.48 Å and 4 Ag (2 at 2.68 to 2.69 and 2 at 3.12 to 3.23 Å)", "S": "4 Ag (2 at 2.43 to 2.44 and 2 at 3.21 to 3.38 Å) and 1 Te at 2.48 Å"}, "lowest_mixture_of_other_formulas": [{"formula": "Ag2Te", "space_group": "P2_1/c", "share_of_atoms": 0.5, "formation_energy_eV_per_atom": -0.103, "structure_is_from": "our own calculations"}, {"formula": "Ag2TeS3", "space_group": "Cc", "share_of_atoms": 0.5, "formation_energy_eV_per_atom": -0.09, "structure_is_from": "the Materials Project"}], "energy_above_that_mixture_meV_per_atom": 69}, "notes_on_the_results": {"notes": ["With a gap as narrow as this crystal's, r²SCAN can put the wrong valley lowest, as it does in Ge.", "Started from a learned potential's guess instead, DFT relaxes the crystal into another form, which isn't clearly lower.", "Another structure of this formula, one from Alexandria in space group Cmc2_1, lies 10 meV per atom below the crystal. That structure has a formation energy of −0.038 eV per atom and 25.0 Å³ per atom, and is listed with 8 atoms in its primitive cell. On its own mesh of k-points, that structure's gap is zero in r²SCAN.", "No moments survive from a start with parallel spins.", "The band gap is indirect, from a point near k = (0.26, 0, −0.1) to the zone-boundary point k = (0.5, 0.5, −0.5). The least direct gap lies at a point near k = (0.29, 0, −0.1). Here k is in the reciprocal axes of the conventional cell."]}, "run_times": {"relaxation_and_ground_state": ["The learned potential PET-MAD, first guess at the structure, which DFT may not use (8 atoms): 19 s on 4 vCPUs (AMD EPYC).", "r²SCAN single point, 8 runs (8 atoms): from 14 s (64 k-points) to 34 s (210 k-points) on 4 vCPUs (Intel Xeon), summing to 3.1 min.", "r²SCAN relaxation, 2 runs (8 atoms, 108 k-points): 12 s (7 steps) and 16 s (8 steps) on 16 vCPUs (Intel Xeon).", "r²SCAN relaxation (8 atoms, 48 k-points, 6 steps): 26 s on 4 vCPUs (Intel Xeon).", "r²SCAN single point with band energies (8 atoms, 112 k-points, bands at 206 k-points): 19 s on 16 vCPUs (Intel Xeon).", "r²SCAN single point with band energies, 2 runs (8 atoms, 112 k-points): 19 s (bands at 10 k-points) and 27 s (bands at 26 k-points) on 4 vCPUs (Intel Xeon).", "r²SCAN+SOC single point with band energies (8 atoms, 64 k-points, bands at 16 k-points): 23 s on 16 vCPUs (AMD EPYC).", "Together these used 37 vCPU-minutes."]}}